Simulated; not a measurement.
{"material": "amorphous Sb₄₀In₁₂Te₂₇Se₂₁", "family": "selector and phase-change alloys", "design": {"base": "Sb", "second": "Te", "second_percent": 27, "third": "In", "third_percent": 12, "fourth": "Se", "fourth_percent": 21}, "nominal_atomic_percent": {"In": 12.0, "Sb": 40.0, "Se": 21.0, "Te": 27.0}, "method": "One cell of this glass, which learned potentials quenched from the melt and DFT then relaxed. One cell's values scatter about the glass's. The melts were cooled under a load, which was chosen to bring six trial glasses near their measured densities. So fast a quench leaves more disorder than a real glass has, and the composition may really crystallise or unmix. VASP then calculated the cells in r²SCAN+rVV10 at one k-point, without spin. A cell counts as relaxed if no force is over 0.15 eV/Å. A learned potential proposes how the ions follow a strain or a field, and directions in which it slides are pinned. That can leave one cell's modulus a fifth too high. The moduli are Voigt's averages, an upper bound. Neighbours are counted within 0.4 Å of the sum of their covalent radii but not across four-membered rings, and their means are over the atoms. The mean bond length averages each kind of bond's median. The formation energy is from the elements' crystals and molecules, whose runs had their own cutoff and k-meshes, with no correction. The electrons' responses are plain r²SCAN's. The spectrum is of independent electrons on a finer mesh, with the empty bands raised by HSE06's shift. Tauc's line is fitted where α is 100,000 to 400,000 per cm. The index is at 1550 nm, from that spectrum alone. The index leaves out the defects' absorption, below the Tauc gap or under 0.25 eV in r²SCAN. A nearly gapless cell's index can be a fifth from the others'.", "check_against_measurements": {"summary": "Against measurements on chalcogenide films and glasses, this method's mean error, and its root-mean-square error in a change, were: density 3% low and 4% (32 cases, and 1 with no value); Young's modulus 14% low and 20% (32 cases); index 7% high and 11% (18 cases); dielectric constant κ 4% high and 24% (8 cases, and 2 with no value); Tauc gap 22% low and 29% (27 cases). Over amorphous materials of all sorts, they were 1% high and 2% for 50 bond lengths, and 1% high and 13% for 53 coordination numbers. Between like materials the Tauc gap did no better than predicting no change. There were too few cases to judge dielectric constant κ. No formation energy or thermal conductivity was compared.", "properties": {"density": {"bar": "met", "least_change_taken_as_resolved": "10%"}, "Young's modulus": {"bar": "missed, with an error in a change of 20%, against a bar of 13% and 44% for predicting no change", "least_change_taken_as_resolved": "22%"}, "refractive index": {"bar": "missed, with an error in a change of 11%, against a bar of 3.5% and 22% for predicting no change", "least_change_taken_as_resolved": "13%"}, "mean bond length": {"bar": "missed, with an error in a change of 2.7% among films, against a bar of 2% and 22% for predicting no change", "least_change_taken_as_resolved": "4%"}, "mean coordination number": {"bar": "missed, with an error in a change of 13% (15% among films), against a bar of 10% and 69% for predicting no change", "least_change_taken_as_resolved": "17%"}}, "failed": {"Tauc gap, between like materials": "an error in a change of 29%, against a bar of 9% and 24% for predicting no change"}}, "atoms_in_the_cell": {"In": 12, "Sb": 40, "Se": 21, "Te": 27}, "density_g_per_cm3": 5.773, "youngs_modulus_gpa": 25.473, "mean_coordination": 2.98, "mean_bond_length_angstrom": 2.827, "formation_energy_ev_per_atom": -0.141, "static_dielectric_constant": 34.343, "refractive_index": 4.524, "tauc_gap_ev": 0.657, "bulk_modulus_gpa": 21.291, "shear_modulus_gpa": 9.793, "electronic_dielectric_constant": 16.226, "hse06_gap_between_levels_at_gamma_ev": 0.742, "failures": [], "structure_from_the_learned_potential": {"cubic_cell_side_angstrom": 14.608, "positions_angstrom": {"In": [[11.535, 3.697, 14.402], [1.066, 0.286, 4.197], [6.61, 0.317, 7.844], [6.152, 11.496, 13.655], [9.705, 2.797, 3.395], [14.54, 10.419, 5.686], [13.748, 8.162, 9.428], [5.509, 10.868, 9.554], [7.687, 4.352, 13.539], [11.568, 12.853, 5.731], [6.471, 7.25, 11.64], [2.249, 6.47, 11.068]], "Sb": [[10.642, 6.951, 7.291], [3.784, 4.662, 1.75], [8.876, 11.079, 11.348], [8.857, 9.442, 3.813], [14.189, 10.09, 0.256], [2.83, 12.663, 7.254], [10.688, 0.074, 12.405], [2.134, 10.333, 11.751], [10.3, 2.465, 7.731], [14.059, 4.086, 2.871], [4.201, 13.234, 2.523], [4.575, 5.25, 5.933], [1.498, 6.119, 0.734], [1.031, 0.196, 12.919], [8.115, 5.302, 7.974], [4.373, 2.844, 12.366], [6.064, 7.672, 1.003], [2.267, 0.508, 9.316], [3.244, 8.508, 0.424], [3.684, 0.132, 11.743], [0.217, 11.478, 2.661], [2.741, 2.821, 3.663], [6.427, 3.833, 9.859], [6.609, 7.265, 6.556], [0.042, 2.089, 10.831], [6.047, 1.193, 1.075], [12.134, 9.476, 4.371], [12.224, 4.799, 6.214], [11.487, 11.137, 14.472], [10.376, 7.382, 13.36], [12.62, 0.383, 1.688], [5.439, 2.69, 4.908], [12.921, 8.044, 1.892], [10.099, 0.728, 5.473], [1.554, 4.759, 5.362], [10.672, 10.522, 7.196], [13.891, 4.371, 8.719], [6.968, 12.353, 2.986], [3.016, 10.618, 2.908], [12.06, 13.197, 10.273]], "Se": [[6.297, 9.828, 2.991], [3.427, 14.312, 5.339], [3.798, 8.32, 12.461], [13.089, 7.383, 6.085], [6.289, 12.614, 11.285], [7.702, 14.478, 5.531], [8.241, 3.539, 6.138], [5.512, 12.429, 7.433], [8.235, 10.449, 6.083], [0.816, 13.875, 1.782], [12.736, 13.815, 13.776], [3.071, 9.982, 9.353], [9.45, 5.346, 0.487], [10.234, 1.616, 1.061], [5.447, 5.675, 13.739], [10.27, 8.878, 0.883], [0.354, 8.375, 11.808], [3.706, 2.031, 0.24], [8.41, 5.409, 11.276], [13.904, 2.554, 0.635], [7.209, 9.048, 13.552]], "Te": [[0.561, 13.008, 10.795], [7.222, 1.642, 13.122], [6.932, 3.574, 2.518], [1.638, 4.126, 12.504], [7.725, 9.066, 9.633], [8.123, 12.823, 0.457], [11.582, 6.522, 9.943], [12.92, 6.184, 13.677], [13.733, 10.683, 8.435], [14.396, 13.264, 6.14], [13.217, 1.83, 4.4], [1.156, 6.48, 8.384], [11.396, 5.204, 3.287], [4.764, 6.25, 9.566], [0.979, 2.702, 7.125], [11.569, 2.688, 11.761], [11.429, 12.127, 2.999], [4.295, 6.818, 3.639], [3.617, 12.086, 14.523], [8.483, 1.361, 9.714], [0.857, 7.484, 3.147], [11.565, 9.965, 11.805], [4.554, 2.234, 8.038], [12.753, 0.818, 8.672], [9.488, 12.554, 8.95], [2.742, 10.014, 5.723], [8.386, 6.707, 4.398]]}}, "structure_relaxed_by_dft": {"cubic_cell_side_angstrom": 14.836, "positions_angstrom": {"In": [[11.896, 3.632, 14.51], [1.198, 0.391, 4.157], [6.682, 0.299, 7.862], [6.22, 11.653, 13.889], [9.952, 2.886, 3.32], [14.76, 10.693, 5.692], [14.008, 8.456, 9.634], [5.591, 11.095, 9.762], [7.85, 4.386, 13.809], [11.81, 13.167, 5.8], [6.492, 7.384, 11.938], [2.259, 6.606, 11.251]], "Sb": [[10.907, 7.171, 7.466], [3.879, 4.671, 1.895], [9.001, 11.126, 11.529], [8.999, 9.482, 3.895], [14.313, 10.346, 0.231], [3.018, 12.772, 7.23], [10.707, 14.819, 12.637], [2.231, 10.566, 11.911], [10.419, 2.461, 7.847], [14.18, 4.215, 2.975], [4.253, 13.461, 2.551], [4.563, 5.538, 6.087], [1.612, 6.104, 0.751], [0.857, 0.089, 13.024], [8.275, 5.392, 8.201], [4.251, 2.992, 12.666], [6.137, 7.746, 1.039], [2.245, 0.283, 9.507], [3.293, 8.493, 0.35], [3.621, 0.254, 12.024], [0.238, 11.831, 2.6], [2.738, 2.979, 3.94], [6.539, 3.921, 10.025], [6.724, 7.317, 6.717], [14.821, 1.879, 10.827], [6.2, 1.276, 1.12], [12.344, 9.79, 4.3], [12.556, 4.967, 6.546], [11.525, 11.238, 14.722], [10.533, 7.312, 13.673], [12.971, 0.411, 1.505], [5.428, 2.903, 5.205], [13.193, 8.201, 1.882], [10.221, 0.803, 5.489], [1.08, 4.896, 5.321], [10.927, 10.701, 7.188], [14.176, 4.641, 9.006], [6.981, 12.539, 3.11], [3.018, 10.864, 2.715], [12.144, 13.274, 10.573]], "Se": [[6.489, 9.982, 3.109], [3.604, 14.423, 5.29], [3.885, 8.356, 12.621], [13.26, 7.517, 6.267], [6.348, 12.811, 11.524], [7.775, 0.027, 5.492], [8.463, 3.642, 6.364], [5.688, 12.58, 7.545], [8.469, 10.633, 6.127], [0.952, 14.185, 1.702], [12.805, 13.818, 13.857], [3.145, 10.213, 9.489], [9.749, 5.272, 0.479], [10.532, 1.635, 1.05], [5.602, 5.714, 14.146], [10.453, 8.903, 0.916], [0.394, 8.641, 12.005], [3.778, 2.083, 0.308], [8.45, 5.552, 11.544], [14.224, 2.369, 0.316], [7.322, 9.202, 13.816]], "Te": [[0.661, 13.001, 10.876], [7.333, 1.693, 13.392], [7.124, 3.636, 2.649], [1.61, 4.225, 12.656], [7.74, 9.186, 9.851], [8.105, 13.063, 0.568], [11.776, 6.874, 10.153], [13.143, 6.2, 13.837], [13.939, 10.932, 8.468], [14.694, 13.569, 6.112], [13.457, 1.822, 4.235], [1.187, 6.762, 8.556], [11.573, 5.294, 3.474], [4.85, 6.271, 9.806], [0.844, 2.888, 7.308], [11.646, 2.545, 11.897], [11.568, 12.295, 3.099], [4.393, 6.941, 3.657], [3.651, 12.251, 14.743], [8.621, 1.286, 9.7], [0.947, 7.629, 3.102], [11.638, 10.034, 12.074], [4.647, 2.243, 8.157], [12.965, 0.546, 8.898], [9.728, 12.586, 9.105], [2.742, 10.213, 5.625], [8.479, 6.786, 4.573]]}}, "run_times": ["melt and quench on a learned NEP in LAMMPS, and an anneal on PET-MAD-S 1.6, 6 runs (100 atoms): 1,339 to 1,765 s each on 4 vCPUs (AMD EPYC).", "r²SCAN+rVV10 relaxation in VASP, 6 runs (100 atoms): 1,028 to 2,265 s each on 16 vCPUs (AMD EPYC, Intel Xeon).", "r²SCAN response to a field in VASP, 3 runs (100 atoms): 2,423 to 5,053 s each on 16 vCPUs (AMD EPYC).", "r²SCAN+rVV10 force constants in VASP, 3 runs (100 atoms): 601 to 838 s each on 16 vCPUs (AMD EPYC, Intel Xeon).", "r²SCAN+rVV10 elastic constants in VASP, 6 runs (100 atoms): 1,201 to 2,270 s each on 16 vCPUs (AMD EPYC, Intel Xeon).", "HSE06 levels in VASP, 4 runs (100 atoms): 162 to 211 s each on 16 vCPUs (AMD EPYC, Intel Xeon).", "r²SCAN optical spectrum in VASP, 4 runs (100 atoms): 545 to 964 s each on 16 vCPUs (AMD EPYC, Intel Xeon).", "r²SCAN response to a field in VASP, with no result: 89 s on 16 vCPUs (AMD EPYC)."]}